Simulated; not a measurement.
{"formula": "C8H8I2", "space_group": "P2_1/c", "property": "refractive index and optical absorption", "method": {"name": "r²SCAN+rVV10 by independent particles, moved to HSE06's gap, without excitons, local fields, phonons or spin–orbit coupling", "program": "dft", "known_error": "In our tests on three crystals of molecules or rare-gas atoms the refractive index was 6 to 9% too high, partly because their relaxed cells are denser than the measured ones."}, "notes": ["Local fields, which are strong in a molecule or a molecular ion, would lower the index most along its bonds, and can halve the birefringence. If p, d or f levels of I form a band edge, spin–orbit coupling mixes them, which can shrink the spread between polarisations.", "The onsets rest on HSE06's gap, which is too narrow in such crystals, and leave out excitons, which lower a real edge and so take back much of that error, or reverse it. In our two tests, that gap lay 0.3 and 0.4 eV above the measured edge of absorption.", "Coordinates of k are in the reciprocal axes of the conventional cell.", "The remaining notes are on the crystal's structure and ground state.", "In a crystal of molecules, the gap in r²SCAN+rVV10 was typically 35 to 45% narrower than by G₀W₀ in our tests.", "With spin–orbit coupling a gap in r²SCAN+rVV10 is usually too narrow, so it needn't be nearer the real one than the gap without."], "caution": "Some of these results are doubtful; see the notes after them.", "structure": {"cell": {"a": 9.068, "b": 4.53, "c": 11.217, "beta": 100.38}, "sites": [["C", "4e", 0.0164, 0.1934, 0.0977], ["C", "4e", 0.1249, 0.6543, 0.4745], ["C", "4e", 0.1397, 0.0418, 0.0722], ["C", "4e", 0.2551, 0.6761, 0.9498], ["H", "4e", 0.0299, 0.1528, 0.6732], ["H", "4e", 0.2492, 0.0757, 0.1281], ["H", "4e", 0.2248, 0.027, 0.3999], ["H", "4e", 0.34, 0.6361, 0.0299], ["I", "4e", 0.3816, 0.5795, 0.3305]], "relaxed_in": "r²SCAN+rVV10", "starting_structure": "a measured one from the Crystallography Open Database"}, "values": {"refractive_index_at_long_wavelengths": 1.99, "electronic_permittivity": 3.94, "refractive_index_at_589_nm": 2.09, "refractive_index_at_589_nm_by_polarisation": {"at 38° from c": 1.88, "along b": 1.89, "at 27° from a": 2.45}, "birefringence_at_long_wavelengths": 0.433, "birefringence_at_589_nm": 0.57, "abbe_number": 12, "onset_of_direct_absorption_at_1_per_μm_eV": 3.46, "onset_above_band_gap_eV": 0.08, "onset_of_direct_absorption_at_10_per_μm_eV": 3.55, "direct_absorption_at_589_nm_per_μm": 0, "efficiency_of_an_ideal_solar_cell_0.5_μm_thick_by_direct_absorption_percent": 1.4}, "ground_state": {"method": "r²SCAN+rVV10", "program": "dft", "energy_above_hull_meV_per_atom": 130, "magnetic_order": "none"}, "notes_on_the_results": {"notes": ["Every transition is moved up by 0.67 eV, which makes the least direct gap 3.46 eV, as in HSE06. The band gap in HSE06 is 3.38 eV, and without phonons nothing is absorbed between the two.", "The transition across r²SCAN+rVV10's least direct gap, at a point near k = (0.12, 0, 0.19), is allowed: its Kane energy 2|p|²/m is 1.92 eV, as a mean over polarisations.", "Some polarisation reaches 1 per μm at 3.46 eV, and at 4.09 eV all of them do, a spread of 0.62 eV. The first polarisation lies at 32° from a and the last at 38° from c, 86° apart.", "Up to 10 eV, the mean ε₂, smoothed by 0.1 eV, has peaks of 7.1 at 4.1 eV, 3.3 at 5.3 eV and 3.3 at 9.2 eV.", "Spin–orbit coupling, which is left out, narrows the least direct gap by 0.07 eV, and may move the onsets by as much."]}, "run_times": {"this_property": ["HSE06 single point with band energies (36 atoms, 30 k-points, bands at 9 k-points): 21 s on 16 vCPUs (AMD EPYC).", "r²SCAN+rVV10 single point with independent-particle optics (36 atoms, 36 k-points, 18-point k-mesh for the optics, 175 bands, k·p interpolation between the k-points): 44 s on 16 vCPUs (Intel Xeon).", "r²SCAN+rVV10 single point with independent-particle optics (36 atoms, 36 k-points, 1 k-point for the optics, 55 empty bands): 25 s on 16 vCPUs (Intel Xeon).", "Together these used 24 vCPU-minutes."]}}